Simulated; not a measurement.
{"formula": "Ca2Pt4CuAs3", "space_group": "P-4m2", "property": "orbital make-up of the electronic states", "method": {"name": "r²SCAN, with Löwdin's projections of the states", "program": "our DFT code", "known_error": "In our tests on 61 crystals, our DFT code and VASP agreed within 0.05 eV on a centre and 1 point on a share nine times in ten, but another choice of orbitals often changes a share by 10 to 60% of itself, and typically moves a centre by 0.1 eV, or by 0.3 for an early metal's d and 0.7 for a metal's p."}, "notes": ["Our DFT code projects the states on free atoms' orbitals, made orthogonal by Löwdin's method, and our own script averages over energy, so counts and shares are approximate.", "A shell's centre is the mean energy of the middle 80% of its filled states, over all its element's atoms, and its marks are the means around their 10% and 90% points. Its count includes its share of the bonds, so a formally empty shell has one too.", "Energies are from the Fermi level, and states are counted down to −12 eV, or −17 for As 4s and As 4p. A shell may have gaps between its marks, so its centre is a mean and needn't be a level. Weight in a distant band can pull a mark far out, and the centre too.", "Densities of states are of both spins, and are converged to about 5%, except beside narrow peaks and in dips. Those at the Fermi level are averaged over about 0.1 eV, so beside a steep edge they take in its tail.", "The rest of the states lies in shells that aren't named, such as most elements' outer s, or in no orbital, as between the atoms. Most metals' empty p shells aren't projected on, so their neighbours' counts and shares take in part of that weight.", "The empty d shell of Ca is projected on for the shares, and not for the counts.", "The d shell of Ca is wide enough to take in part of the neighbours' states, so its weight at the Fermi level can be too high.", "These states are calculated without spin–orbit coupling, which would split Pt 5d."], "values": {"filled_shells": {"Pt 5d": {"electrons_per_atom": 9.0, "centre_eV": -3.78, "lower_mark_eV": -5.8, "upper_mark_eV": -1.5}, "Cu 3d": {"electrons_per_atom": 9.8, "centre_eV": -2.66, "lower_mark_eV": -4.4, "upper_mark_eV": -1.5}, "As 4s": {"electrons_per_atom": 1.7, "centre_eV": -12.2, "lower_mark_eV": -13.1, "upper_mark_eV": -5.2}, "As 4p": {"electrons_per_atom": 3.8, "centre_eV": -4.67, "lower_mark_eV": -7.0, "upper_mark_eV": -0.8}}, "states_at_the_fermi_level_per_eV_per_atom": 0.43, "mean_states_per_eV_per_atom_in_ranges_from_the_fermi_level": {"−1.5 to 0 eV": 0.52, "−0.3 to 0 eV": 0.4, "0 to 0.3 eV": 0.45, "0 to 1.5 eV": 0.34}, "shares_at_the_fermi_level_percent": {"Pt 5d": 38, "As 4p": 29, "Ca 3d": 12, "As 4s": 4, "Cu 3d": 3, "the rest": 14}, "states_at_the_fermi_level_per_eV_per_atom_of_its_element": {"Ca 3d": 0.26, "Pt 5d": 0.41, "Cu 3d": 0.14, "As 4s": 0.056, "As 4p": 0.41}}, "structure": {"cell": {"a": 4.336, "c": 9.899}, "sites": [["Ca", "2g", 0, 0.5, 0.2552], ["Pt", "1a", 0, 0, 0], ["Pt", "1b", 0.5, 0.5, 0], ["Pt", "2g", 0, 0.5, 0.6236], ["Cu", "1c", 0.5, 0.5, 0.5], ["As", "1d", 0, 0, 0.5], ["As", "2g", 0, 0.5, 0.8666]], "relaxed_in": "r²SCAN", "starting_structure": "a calculated one from the Alexandria database"}, "ground_state": {"method": "r²SCAN", "program": "our DFT code", "energy_above_hull_meV_per_atom": 93, "magnetic_order": "none"}, "notes_on_the_results": {"notes": ["Within 1.5 eV of the Fermi level the density of states, per eV and atom and averaged over about 0.1 eV, is highest (0.67) at −0.65 eV. Within 1.5 eV of the Fermi level it is lowest (0.26) at +0.70 eV."]}, "run_times": {"this_property": ["Our DFT code, r²SCAN single point with density of states, 2 runs (10 atoms, 256 k-points, 1,575-point k-mesh for the density of states): 25 to 56 s each on 16 vCPUs.", "Of these, the runs added for the analysis of the shells (methods run: r²SCAN) used 15 vCPU-minutes.", "Of these, the runs added for the analysis of the Fermi level (methods run: r²SCAN) used 6.7 vCPU-minutes.", "A calculation may also rest on runs that weren't added for it."]}}